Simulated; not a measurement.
{"formula": "PtAu2Sn2Bi2", "space_group": "C2/m", "property": "electric field gradients and quadrupole couplings", "method": {"name": "r²SCAN", "program": "dft", "known_error": "These runs use's own PAW data, which differ from the ground state's."}, "notes": ["Spin–orbit coupling is left out, which can move the gradients at and beside Pt, Au, Sn and Bi. In our tests it moved some heavy elements' by next to nothing, and Bi's in Bi₂Se₃ by over half.", "We haven't compared a gradient at Pt with measurement, so the known error doesn't cover it."], "caution": "Some of these results are doubtful; see the notes after them.", "structure": {"cell": {"a": 12.512, "b": 4.184, "c": 8.769, "beta": 131.95}, "sites": [["Pt", "2a", 0, 0, 0], ["Au", "4i", 0.1154, 0, 0.7199], ["Sn", "4i", 0.4104, 0, 0.0873], ["Bi", "4i", 0.2787, 0, 0.3783]], "relaxed_in": "r²SCAN", "starting_structure": "a calculated one from the Alexandria database"}, "values": {"sites": {"Pt": {"Vzz_1e21_V_per_m2": -13.0, "asymmetry": 0.82}, "Au": {"Vzz_1e21_V_per_m2": 9.17, "asymmetry": 0.15, "isotope": "197Au", "quadrupole_coupling_size_MHz": 121, "highest_NQR_line_MHz": 60.9}, "Sn": {"Vzz_1e21_V_per_m2": 18.1, "asymmetry": 0.65}, "Bi": {"Vzz_1e21_V_per_m2": -38.6, "asymmetry": 0.4, "Vzz_axis": "towards a neighbouring Pt", "isotope": "209Bi", "quadrupole_coupling_size_MHz": 394, "highest_NQR_line_MHz": 64.7}}}, "ground_state": {"method": "r²SCAN", "program": "dft", "energy_above_hull_meV_per_atom": 77, "magnetic_order": "none"}, "notes_on_the_results": {"notes": ["The gradients are for atoms at rest. Vzz is the tensor's principal value of largest size. A coupling is the size of eQVzz/h, for the isotope's tabulated quadrupole moment Q (Stone, IAEA, INDC(NDS)-0833, 2021, and for Bi arXiv:2503.19488).", "By Löwdin's projections in the DFT code, Bi's p orbital along the axis of Vzz holds 1.14 electrons, and the two across it 1.02 each on average. These counts move charge from anions to cations, so they compare only between sites with like neighbours, and to about 0.03 electron. In our tests an imbalance of under 0.2 electron followed the gradient poorly.", "The gradient at Pt is what is left of large parts that cancel.", "The gradient at Au is less sure than the known error says. Those of linear gold(I) were 11 to 38% too small, and those of square-planar gold(III) up to 1.9 mm/s off, most of all where the measured one is near zero.", "At Pt, Au and Sn, a coarser mesh of k-points may change the gradient by up to a quarter, or by 0.04 × 10²¹ V/m² where it is small.", "Where the asymmetry is near 1, Vzz's sign and axis say little.", "The remaining notes are on the crystal's structure and ground state.", "The crystal's relaxation began in space group P-1 with 7 atoms in the primitive cell, and ended within 0.03 Å of the higher symmetry of space group C2/m."]}, "run_times": {"this_property": ["r²SCAN single point with electric field gradients (7 atoms, 2,640 k-points): 83 s on 16 vCPUs (Intel Xeon).", "r²SCAN single point with electric field gradients on a coarser k-mesh as a check (7 atoms, 1,200 k-points): 62 s on 16 vCPUs (Intel Xeon).", "r²SCAN single point (7 atoms, 540 k-points): 19 s on 16 vCPUs (AMD EPYC).", "Together these used 44 vCPU-minutes."]}}